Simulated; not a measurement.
{"formula": "SrAu2Ge", "space_group": "Cmcm", "property": "Bader charges", "method": {"name": "r²SCAN, with Bader's analysis of the density", "program": "our DFT code", "known_error": "In our tests on over 100 crystals, our DFT code's and VASP's mean charges of an element differed by 0.01 e in the median, and by about 0.3 e at most, in perchlorates, where our DFT code's match a calculation with all the electrons."}, "notes": ["A Bader charge is not an oxidation state: in a salt it's usually smaller, and in an alloy it also counts how the atoms share the space.", "Our own script averages the atoms' charges, and gives any maximum of the density on a bond between two like atoms of a non-metal or metalloid to those atoms.", "Electrons between the atoms, as in an electride, count as an atom's unless the density has a maximum there.", "The values leave out spin–orbit coupling."], "structure": {"cell": {"a": 4.522, "b": 10.77, "c": 7.213}, "sites": [["Sr", "4c", 0, 0.0611, 0.25], ["Au", "8f", 0, 0.3594, 0.0545], ["Ge", "4c", 0, 0.7713, 0.25]], "relaxed_in": "r²SCAN", "starting_structure": "a calculated one from the Alexandria database"}, "values": {"mean_charges_e": {"Sr": 1.42, "Au": -0.73, "Ge": 0.03}, "mean_basin_volumes_Å3": {"Sr": 18.1, "Au": 25.7, "Ge": 18.4}}, "ground_state": {"method": "r²SCAN", "program": "our DFT code", "energy_above_hull_meV_per_atom": 78, "magnetic_order": "none"}, "run_times": {"this_property": ["Our DFT code, r²SCAN single point with Bader charges (8 atoms, 540 k-points): 33 s on 4 vCPUs (AMD EPYC)."]}}